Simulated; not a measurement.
{"formula": "Cu3Co3Te2O16", "space_group": "P1", "property": "electric field gradients and quadrupole couplings", "method": {"name": "r²SCAN+U (U = 2.3 eV on Co)", "program": "dft", "known_error": "In our tests on 74 crystals, none a known magnet or with a U, 83 quadrupole couplings lay typically 10% from the measured ones, but small ones can be far off, and in four salts with nearly degenerate d orbitals Fe's Mössbauer splittings were mostly 1.6 to 3 times too large."}, "notes": ["The gradients are for atoms at rest. Vzz is the tensor's principal value of largest size. A coupling is the size of eQVzz/h, for the isotope's tabulated quadrupole moment Q (Stone, IAEA, INDC(NDS)-0833, 2021). A site's number counts its element's sites in the structure's order.", "Spin–orbit coupling is left out, which can move the gradients at and beside Te. In our tests it moved some heavy elements' by next to nothing, and Bi's in Bi₂Se₃ by over half.", "The gradients are those of the magnetic state, whose order, uneven filling of the orbitals or slight distortion can give a site a gradient or an asymmetry that the structure's symmetry forbids. Where it makes a site's atoms differ, the largest is given. An NQR line leaves out the hyperfine field of that order, which would split it.", "The remaining notes are on the crystal's structure and ground state.", "r²SCAN binds monovalent Cu in oxides too weakly against divalent Cu and the metal, by about 0.1 eV for each Cu atom in our test against measurement. So it makes Cu₂O unstable against CuO and Cu, though the real one is stable.", "r²SCAN+U can choose the wrong magnetic order, or give one to a crystal that really has none."], "caution": "Some of these results are doubtful; see the notes after them.", "structure": {"cell": {"a": 5.684, "b": 5.711, "c": 8.985, "alpha": 91.24, "beta": 89.73, "gamma": 119.94}, "sites": [["Cu", "1a", 0, 0, 0], ["Cu", "1a", 0.1661, 0.8301, 0.4998], ["Cu", "1a", 0.6598, 0.8286, 0.4973], ["Co", "1a", 0.493, 0.4916, 0.9971], ["Co", "1a", 0.6621, 0.3238, 0.4977], ["Co", "1a", 1.0003, 0.4924, -0.0024], ["Te", "1a", 0.1679, 0.33, 0.7226], ["Te", "1a", 0.4995, 0.0014, 0.22], ["O", "1a", 0.1621, 0.8279, 0.1157], ["O", "1a", 0.1708, 0.3397, 0.0995], ["O", "1a", 0.3153, 0.6266, 0.8752], ["O", "1a", 0.3225, 0.186, 0.8697], ["O", "1a", 0.3412, 0.6992, 0.3644], ["O", "1a", 0.3563, 0.1595, 0.3693], ["O", "1a", 0.5014, 0.495, 0.6173], ["O", "1a", 0.493, 0.0058, 0.6007], ["O", "1a", 0.6635, 0.8243, 0.1183], ["O", "1a", 0.666, 0.3331, 0.1135], ["O", "1a", 0.7971, 0.1528, 0.369], ["O", "1a", 0.8342, 0.65, 0.4014], ["O", "1a", 0.826, 0.6516, 0.9049], ["O", "1a", 0.8662, 0.1848, 0.8704], ["O", "1a", 0.9928, 0.4899, 0.6195], ["O", "1a", 0.997, 0.9911, 0.6183]], "relaxed_in": "r²SCAN+U (U = 2.3 eV on Co)", "starting_structure": "a calculated one from the Materials Project"}, "values": {"sites": {"Cu1": {"Vzz_1e21_V_per_m2": 2.26, "asymmetry": 0.11, "Vzz_axis": "towards a neighbouring O", "isotope": "63Cu", "quadrupole_coupling_size_MHz": 12.0, "highest_NQR_line_MHz": 6.02}, "Cu2": {"Vzz_1e21_V_per_m2": 3.63, "asymmetry": 0.2, "Vzz_axis": "towards a neighbouring O", "isotope": "63Cu", "quadrupole_coupling_size_MHz": 19.3, "highest_NQR_line_MHz": 9.71}, "Cu3": {"Vzz_1e21_V_per_m2": -4.28, "asymmetry": 0.4, "Vzz_axis": "towards a neighbouring O", "isotope": "63Cu", "quadrupole_coupling_size_MHz": 22.8, "highest_NQR_line_MHz": 11.7}, "Co1": {"Vzz_1e21_V_per_m2": -5.01, "asymmetry": 0.81, "isotope": "59Co", "quadrupole_coupling_size_MHz": 50.9, "highest_NQR_line_MHz": 10.2}, "Co2": {"Vzz_1e21_V_per_m2": -5.61, "asymmetry": 0.8, "isotope": "59Co", "quadrupole_coupling_size_MHz": 56.9, "highest_NQR_line_MHz": 11.4}, "Co3": {"Vzz_1e21_V_per_m2": -5.05, "asymmetry": 0.55, "isotope": "59Co", "quadrupole_coupling_size_MHz": 51.3, "highest_NQR_line_MHz": 10.6}, "Te1": {"Vzz_1e21_V_per_m2": -5.58, "asymmetry": 0.69}, "Te2": {"Vzz_1e21_V_per_m2": -6.38, "asymmetry": 0.07}, "O1": {"Vzz_1e21_V_per_m2": 12.9, "asymmetry": 0.99, "isotope": "17O", "quadrupole_coupling_size_MHz": 7.96, "highest_NQR_line_MHz": 2.11}, "O2": {"Vzz_1e21_V_per_m2": 5.38, "asymmetry": 0.96, "isotope": "17O", "quadrupole_coupling_size_MHz": 3.33, "highest_NQR_line_MHz": 0.887}, "O3": {"Vzz_1e21_V_per_m2": -7.21, "asymmetry": 0.79, "isotope": "17O", "quadrupole_coupling_size_MHz": 4.46, "highest_NQR_line_MHz": 1.22}, "O4": {"Vzz_1e21_V_per_m2": -5.96, "asymmetry": 0.87, "isotope": "17O", "quadrupole_coupling_size_MHz": 3.69, "highest_NQR_line_MHz": 0.996}, "O5": {"Vzz_1e21_V_per_m2": -5.85, "asymmetry": 0.92, "isotope": "17O", "quadrupole_coupling_size_MHz": 3.62, "highest_NQR_line_MHz": 0.971}, "O6": {"Vzz_1e21_V_per_m2": -5.91, "asymmetry": 0.88, "isotope": "17O", "quadrupole_coupling_size_MHz": 3.66, "highest_NQR_line_MHz": 0.986}, "O7": {"Vzz_1e21_V_per_m2": 12.7, "asymmetry": 0.87, "isotope": "17O", "quadrupole_coupling_size_MHz": 7.84, "highest_NQR_line_MHz": 2.12}, "O8": {"Vzz_1e21_V_per_m2": 7.5, "asymmetry": 0.48, "isotope": "17O", "quadrupole_coupling_size_MHz": 4.64, "highest_NQR_line_MHz": 1.34}, "O9": {"Vzz_1e21_V_per_m2": 12.6, "asymmetry": 0.94, "isotope": "17O", "quadrupole_coupling_size_MHz": 7.79, "highest_NQR_line_MHz": 2.08}, "O10": {"Vzz_1e21_V_per_m2": 12.8, "asymmetry": 0.98, "isotope": "17O", "quadrupole_coupling_size_MHz": 7.9, "highest_NQR_line_MHz": 2.1}, "O11": {"Vzz_1e21_V_per_m2": 6.59, "asymmetry": 0.91, "isotope": "17O", "quadrupole_coupling_size_MHz": 4.08, "highest_NQR_line_MHz": 1.1}, "O12": {"Vzz_1e21_V_per_m2": 9.76, "asymmetry": 0.46, "isotope": "17O", "quadrupole_coupling_size_MHz": 6.04, "highest_NQR_line_MHz": 1.75}, "O13": {"Vzz_1e21_V_per_m2": 9.53, "asymmetry": 0.46, "isotope": "17O", "quadrupole_coupling_size_MHz": 5.9, "highest_NQR_line_MHz": 1.7}, "O14": {"Vzz_1e21_V_per_m2": -6.03, "asymmetry": 0.87, "isotope": "17O", "quadrupole_coupling_size_MHz": 3.73, "highest_NQR_line_MHz": 1.01}, "O15": {"Vzz_1e21_V_per_m2": 12.8, "asymmetry": 0.92, "isotope": "17O", "quadrupole_coupling_size_MHz": 7.93, "highest_NQR_line_MHz": 2.13}, "O16": {"Vzz_1e21_V_per_m2": -12.6, "asymmetry": 0.96, "isotope": "17O", "quadrupole_coupling_size_MHz": 7.82, "highest_NQR_line_MHz": 2.08}}}, "ground_state": {"method": "r²SCAN+U", "program": "dft", "energy_above_hull_meV_per_atom": 115, "magnetic_order": "antiferromagnetic"}, "notes_on_the_results": {"notes": ["By Löwdin's projections, Cu1's d orbitals hold 9.02 electrons, and dxy + dx²−y² − (dxz + dyz)/2 − dz² is +0.12, with z along the axis of Vzz; Cu2's d orbitals hold 9.00 electrons, and dxy + dx²−y² − (dxz + dyz)/2 − dz² is +0.20, with z along the axis of Vzz; Cu3's d orbitals hold 9.02 electrons, and dxy + dx²−y² − (dxz + dyz)/2 − dz² is 0.00, with z along the axis of Vzz. These counts move charge from anions to cations, so they compare only between sites with like neighbours, and to about 0.03 electron. A positive imbalance makes Vzz more positive, but uneven p orbitals, which aren't counted, often outweigh it.", "Where the asymmetry is near 1, Vzz's sign and axis say little.", "The remaining notes are on the crystal's structure and ground state.", "One compound that might be among its lowest competing phases, Cu₅Co₁₉O₃₂ (structure by analogy, space group R3m, with 56 atoms in its primitive cell), went uncalculated, so the energy above the hull may be too low.", "The ground state's band edges weren't searched for again with spin–orbit coupling, so its gap with that may be too wide.", "The crystal has moments on Cu, which has no U, and in our tests on such compounds so narrow a gap in r²SCAN+U was typically a seventh of HSE06's."]}, "run_times": {"this_property": ["r²SCAN+U single point with electric field gradients (48 atoms, 84 k-points, spin-polarised): 15 min on 16 vCPUs (AMD EPYC).", "r²SCAN+U single point (48 atoms, 84 k-points, spin-polarised): 18 min on 16 vCPUs (AMD EPYC).", "Together these used 8.7 vCPU-hours."]}}